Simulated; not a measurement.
{"formula": "Cs4Na2BiSb", "space_group": "P-6m2", "property": "band gap", "method": {"name": "HSE06, without phonons or spin–orbit coupling, but for the values that name the coupling", "program": "dft", "known_error": "In our tests on 56 compounds of Tl, Pb or Bi, HSE06 without spin–orbit coupling missed the measured gap by 0.5 eV on average, and was usually too wide."}, "notes": ["The change that spin–orbit coupling makes to the gap is from HSE06 made self-consistent with it.", "The gap with the coupling is the one to compare with measurement.", "In our tests on 16 gaps under 4 eV, HSE06 with the coupling was 0.2 eV narrower than measured on average, and it can be 1 eV narrower in an ionic crystal.", "The remaining notes are on the crystal's structure and ground state.", "The ground state's two gaps alone don't show whether spin–orbit coupling has inverted the bands."], "caution": "Some of these results are doubtful; see the notes after them.", "structure": {"cell": {"a": 5.81, "c": 12.424}, "sites": [["Cs", "2g", 0, 0, 0.3378], ["Cs", "2h", "1/3", "2/3", 0.1665], ["Na", "1e", "2/3", "1/3", 0], ["Na", "1f", "2/3", "1/3", 0.5], ["Bi", "1a", 0, 0, 0], ["Sb", "1d", "1/3", "2/3", 0.5]], "relaxed_in": "r²SCAN+rVV10", "starting_structure": "a calculated one from the Open Quantum Materials Database"}, "values": {"band_gap_eV": 0.8, "gap_type": "direct", "valence_top_at": "Γ", "conduction_bottom_at": "Γ", "least_direct_gap_eV": 0.8, "band_gap_with_spin_orbit_eV": 0.36, "least_direct_gap_with_spin_orbit_eV": 0.36}, "ground_state": {"method": "r²SCAN+rVV10", "program": "dft", "energy_above_hull_meV_per_atom": 1, "band_gap_eV": 0.64, "band_gap_with_spin_orbit_eV": 0.28, "magnetic_order": "none"}, "notes_on_the_results": {"notes": ["In so narrow a gap the coupling may have inverted the bands, which this calculation doesn't check."]}, "run_times": {"this_property": ["HSE06 single point with band energies, 3 runs (8 atoms): from 17 s (32 k-points, bands at 2 k-points) to 61 s (75 k-points, bands at 5 k-points) on 16 vCPUs, summing to 96 s.", "HSE06+SOC single point (8 atoms, 32 k-points): 1.8 min on 16 vCPUs (AMD EPYC).", "HSE06+SOC single point with band energies, 2 runs (8 atoms, 32 k-points, bands at 3 k-points): 4.7 to 7.7 min each on 16 vCPUs (Intel Xeon).", "Together these used 4.2 vCPU-hours."]}}